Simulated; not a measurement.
{"formula": "GeTe", "space_group": "Fm-3m", "property": "surface energy and band edges", "of": {"face": "(1 1 0)", "termination": "GeTe, with GeTe at 2.10 Å beneath it as cut"}, "method": {"name": "r²SCAN+rVV10 on a slab, with HSE06 for the band edges that are marked so", "program": "dft", "known_error": "In our tests on ten faces, ionisation energies were on average 0.4 eV off in HSE06 and 0.8 in r²SCAN, and up to 1.1 and 1.7 too low (MgO), and seven faces' affinities 0.3 and 0.4 eV off on average, and up to 0.9 and 1.2; the surface energy is untested."}, "notes": ["The cut breaks 16.0 Ge–Te (2.97 Å) bonds per nm², for the two new faces together.", "The slab is bare and stoichiometric. A learned potential (PET-OMat) chose its cut and starting positions, from which r²SCAN+rVV10 relaxed it, with its middle held. A reconstruction may have been missed.", "The remaining notes are on the crystal's structure and ground state.", "A real form can lie above another if it is made at high pressure or temperature. DFT can also misrank two forms, as r²SCAN puts rutile above anatase, and hcp Co above bcc.", "With spin–orbit coupling a gap in r²SCAN+rVV10 is usually too narrow, so it needn't be nearer the real one than the gap without."], "caution": "Some of these results are doubtful; see the notes after them.", "structure": {"cell": {"a": 5.945}, "sites": [["Ge", "4a", 0, 0, 0], ["Te", "4b", 0.5, 0.5, 0.5]], "relaxed_in": "r²SCAN+rVV10", "starting_structure": "a calculated one from the Materials Project", "slab": {"atoms": 20, "thickness_A": 21.0, "surface_cell": {"a": 4.2, "b": 5.94, "gamma": 90.0}}}, "values": {"surface_energy_J_per_m2": null, "ionisation_energy_eV": 4.26, "electron_affinity_eV": 4.14, "ionisation_energy_hse06_eV": 4.33, "electron_affinity_hse06_eV": 3.91, "gap_at_face_eV": 0.12, "tensile_surface_stress_averaged_over_directions_N_per_m": 0.2, "outer_atoms_move_out_from_slab_middle_A": {"Ge": -0.12, "Te": 0.25}}, "measured": ["Measured on GeTe (R3m): electron affinity 4.2 eV (2e+20 carriers per cm³, from Al-Al2O3-GeTe junction, tunnelling)."], "ground_state": {"method": "r²SCAN+rVV10", "program": "dft", "energy_above_hull_meV_per_atom": 49, "magnetic_order": "none"}, "notes_on_the_results": {"notes": ["Relaxed in a learned potential, the crystal would itself distort in this face's cell. That may have lowered the surface energy by up to 0.07 J/m², so it isn't given as a value. The slab's free planes may have distorted too, so its other values are less sure.", "The surface stress isn't converged with thickness: a thinner slab gives 0.6 N/m.", "The final run, on a finer mesh than the relaxation's, leaves forces of up to 0.10 eV/Å, so the moves are rough.", "The values leave out spin–orbit coupling, which takes the crystal's gap from 0.12 to 0.00 eV, and can move both band edges. If it inverts the bands, the real face may have states that cross the gap.", "Another cut of this face, which the learned potential puts about as low or lower, wasn't calculated to the end or failed a check.", "The remaining notes are on the crystal's structure and ground state.", "The crystal lies 49 meV per atom above another structure of this formula, one from Alexandria in space group R-3m, whose strongest bonds, judged by their lengths, form layers.", "In r²SCAN+rVV10, a gap as narrow as this crystal's is often half the real one, or less."]}, "run_times": {"this_property": ["The learned potential PET-OMat, first guess at the structure, which DFT may not use (2 atoms): 8 s on 4 vCPUs (Intel Xeon).", "The learned potential PET-OMat, screening and relaxations of candidate slabs, 4 runs (at most 128 atoms): from 21 s (1 face) to 40 s (7 faces) on 16 vCPUs (Intel Xeon), summing to 1.9 min.", "r²SCAN+rVV10 relaxation in a fixed cell, 10 runs (cell with vacuum): from 45 s (14 atoms, 24 k-points, 4 steps) to 21 min (48 atoms, 12 k-points, 12 steps) on 16 vCPUs, summing to 64 min.", "r²SCAN+rVV10 single point, 11 runs (cell with vacuum): from 14 s (20 atoms, 35 k-points) to 1.9 min (48 atoms, 16 k-points) on 16 vCPUs, summing to 11 min.", "r²SCAN+rVV10 single point, 9 runs: from 8 s (2 atoms, 560 k-points) to 2.6 min (28 atoms, 6 k-points, cell with vacuum) on 4 vCPUs (Intel Xeon), summing to 7.0 min.", "r²SCAN+rVV10 single point with band energies, 5 runs (cell with vacuum): from 23 s (20 atoms, 35 k-points, bands at 33 k-points) to 6.5 min (48 atoms, 21 k-points, bands at 21 k-points) on 16 vCPUs, summing to 13 min.", "r²SCAN+rVV10 single point with band energies (2 atoms, 7×7×7 k-mesh, bands at 1 k-point): 3 s on 4 vCPUs (Intel Xeon).", "HSE06 single point with band energies, 4 runs (2 atoms, 7×7×7 k-mesh): from 10 s (bands at 4 k-points) to 80 s (bands at 5 k-points) on 16 vCPUs, summing to 2.6 min.", "HSE06 single point, 4 runs (cell with vacuum): from 90 s (14 atoms, 12 k-points) to 54 min (36 atoms, 6 k-points) on 16 vCPUs, summing to 67 min.", "HSE06 single point, unfinished (36 atoms, 8 k-points, cell with vacuum): 5.0 h on 16 vCPUs (AMD EPYC).", "Together these used 123 vCPU-hours.", "These runs were for 5 cuts of its faces together."]}}